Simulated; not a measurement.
{"material": "A free film of monoclinic (P2₁/c) ZrO2 with (111) faces, 5 layers of cations thick, at +1.5% biaxial strain, bare", "series": ["A free film of monoclinic (P2₁/c) ZrO2 with (111) faces, 5 layers of cations thick, bare. What changes is the strain.", "A free film of a compound in the phase monoclinic (P2₁/c) with (111) faces, 5 layers of cations thick, at +1.5% biaxial strain, bare. What changes is the compound.", "A free film of ZrO2 with faces that come from the fluorite cube's {111}, 5 layers of cations thick, at +1.5% biaxial strain, bare. What changes is the phase and its face."], "method": "Plane-wave PAW DFT in VASP 6.6.1, with static nuclei and a 600 eV cutoff, on a neutral periodic film of Zr20O40 with 14 Å of vacuum and a dipole correction. It was cut from the crystal's r²SCAN+rVV10 structure (indexed on a cell of 5.130, 5.234 and 5.291 Å at 90.0°, 99.1° and 90.0°), with a face of 7.438 × 7.554 Å at 115.0°. Energies are on a 1×2 k-mesh that is shifted off Γ. Levels are on a 2×2 one with Γ, which can miss a band's edge, and so are HSE06's energies, as differences from r²SCAN+rVV10's. One-shot HSE06 is HSE06's energy and levels on r²SCAN+rVV10's orbitals, without self-consistency. There is no vibrational energy, substrate or electrode. The learned potential PET-MAD, with an electrostatic term of ours, relaxed 282 arrangements of a face on 1 cut between the layers of cations, with the inside held, and then 10 whole films. It also relaxed 3 starts made from the forms that like films take at another thickness or strain, in a smaller cell or in a like compound. With steps from PET-MAD, r²SCAN+rVV10 relaxed 1 structure. No larger cell was searched, and no other phase unless this film or a like one fell into it. Every atom was free, with no symmetry. The other functionals' values are single points on that structure and on its crystal's. By our own marks, a film keeps its phase if at most a twentieth of its middle layers' bonds break, as few are new, and as vectors they lie within 0.42 Å of the crystal's on average. A bond that moves by over 1.2 Å counts as broken.", "known_errors": ["r²SCAN+rVV10's bare surface energies, as means over Wulff shapes, against 17 measured on oxides, nearly all by calorimetry on powders: 28% off on average (our mark is 25%), and 7 are too large in size; the changes between them are 79% off (mark 50%), and 37 of 49 go the right way. This missed our marks. The measurements disagree too: monoclinic ZrO2 has 3.45 J/m² by its heat of solution (Radha et al., 2009), and 1.93 by that of adsorbing water (Drazin and Castro, 2015).", "r²SCAN+rVV10's shifts of the outer atoms, against 18 from diffraction on TiO2, Al2O3, MgO and ZnO: 64% off on average (our mark is 40%), and 12 are too large in size; 16 of 18 have the right sign. This missed our marks.", "The crystals' ionisation energies in HSE06, one-shot or self-consistent, against 9 from photoemission on oxides and GaN: 7% off on average (our mark is 10%), and 3 are too large in size; the changes between them are 71% off (mark 50%), and 24 of 27 go the right way. This missed our marks.", "A search with twice the effort, from another seed, found a lower form, by over 0.02 J/m², in 0 of 40 bare films that keep their phase. The largest gain was 0.00 J/m², or 0% of their mean surface energy.", "The records give the forms so found, but a film with no such start may have missed as much.", "In PBEsol, Quantum ESPRESSO's energies for each area differ from VASP's by 1.1% on average, in 82 of our bare films.", "On average over the 319 of our bare ZrO2 films that had both, one-shot HSE06 differs from self-consistent HSE06 by 0.2% in the energy for each area, +0.05 eV (+0.6%) in the ionisation energy and +0.12 eV (+2.4%) in the gap."], "thickness_at_the_crystal's_density_nm": 1.4, "r²SCAN+rVV10_phase": "Of the 56 bonds that its middle has as cut, it has broken 0, and it has made 0 new. As vectors they lie 0.05 Å from the crystal's. The coordination there is 6.7. So it keeps its phase.", "energies": {"about": "The film's energy over that of its crystal under the same strain, for the area of its two faces, so it's their mean.", "surface_energy_J_per_m2": {"r²SCAN+rVV10": 1.609, "r²SCAN": 1.394, "PBEsol": 1.333, "LDA": 1.564, "one-shot HSE06": 1.302, "spread_as_percent_of_the_main_value": 19}, "the_compound's_usual_phase": "monoclinic (P2₁/c)", "the_film's_energy_over_that_phase's_crystal_meV_per_cation": {"r²SCAN+rVV10": 525.9, "r²SCAN": 451.4, "PBEsol": 439.7, "LDA": 528.1, "one-shot HSE06": 426.9}, "its_own_crystal's_part_of_that_meV_per_cation": {"r²SCAN+rVV10": 14.7, "r²SCAN": 8.6, "PBEsol": 16.3, "LDA": 31.1, "one-shot HSE06": 13.3}}, "r²SCAN+rVV10_stress": {"about": "The film's stress beyond its crystal's, as the mean of its two faces. It's positive where a face would shrink, and x is along the cell's first axis.", "surface_stress_N_per_m": {"xx": 3.99, "yy": 2.07, "xy": -0.99}, "the_crystal's_own_GPa": {"xx": 5.31, "yy": 3.48, "xy": -0.69}}, "levels_eV": {"the_top's_vacuum_over_the_bottom's": {"r²SCAN+rVV10": 0.0, "r²SCAN": 0.0, "PBEsol": 0.0, "LDA": 0.0}, "about_the_edges": "Against the vacuum beside each face. The film's own edges are its last filled and first empty levels, wherever in the film they lie. The crystal's edges are those of the bulk, placed by the mean potential at the middle layers' cations, so they leave out surface states and confinement.", "the_film's_own_edges": {"r²SCAN+rVV10": {"top": {"ionisation_energy": 7.04, "electron_affinity": 2.82}, "bottom": {"ionisation_energy": 7.04, "electron_affinity": 2.82}, "gap": 4.21}, "one-shot HSE06": {"top": {"ionisation_energy": 7.79, "electron_affinity": 2.38}, "bottom": {"ionisation_energy": 7.79, "electron_affinity": 2.38}, "gap": 5.41}}, "the_crystal's_edges": {"r²SCAN+rVV10": {"top": {"ionisation_energy": 7.08, "electron_affinity": 3.01}, "bottom": {"ionisation_energy": 7.08, "electron_affinity": 3.01}, "gap": 4.07}, "one-shot HSE06": {"top": {"ionisation_energy": 7.81, "electron_affinity": 2.57}, "bottom": {"ionisation_energy": 7.81, "electron_affinity": 2.57}, "gap": 5.24}}}, "r²SCAN+rVV10_structure": {"about": "Coordinations are Hoppe's effective ones, with their weighted bond lengths. An anion's charge is Bader's, with its hydrogens'. A face's anions are those down to 1.2 Å under its outer layer of cations.", "space_group_within_0.05_A": "P-1", "its_cut_leaves_two_like_faces": true, "the_crystal": {"coordination": 6.7, "bond_A": 2.151, "bader_charge_e": 2.68, "anions": ["4 O on 3 cations at 2.10 Å, -1.31 e", "4 O on 4 cations at 2.22 Å, -1.36 e"]}, "layers_of_cations_from_the_top": {"coordination": [5.4, 6.7, 6.7, 6.7, 5.4], "bond_A": [2.118, 2.148, 2.149, 2.148, 2.119], "bader_charge_e": [2.63, 2.67, 2.67, 2.67, 2.63]}, "spacings_between_them_A": [2.792, 2.808, 2.808, 2.792], "their_changes_from_the_crystal's_percent": [-0.4, 0.1, 0.1, -0.4], "each_face's_anions_and_any_foreign_ones_inside": {"top": ["2 O on 2 cations at 2.01 Å, -1.26 e", "4 O on 3 cations at 2.17 Å, -1.34 e", "2 O on 4 cations at 2.23 Å, -1.35 e"], "bottom": ["2 O on 2 cations at 2.01 Å, -1.26 e", "4 O on 3 cations at 2.17 Å, -1.34 e", "2 O on 4 cations at 2.23 Å, -1.35 e"]}, "cell_A": [[7.438, 0.0, 0.0], [-3.197, 6.844, 0.0], [0.0, 0.0, 27.4]], "fractional_positions": {"O": "0.3556 0.2446 0.7440; 0.0042 0.3487 0.7341; 0.5553 0.9747 0.7320; 0.9853 0.8423 0.7253; 0.2062 0.6707 0.6858; 0.6084 0.5413 0.6854; 0.1427 0.1634 0.6675; 0.7769 0.2632 0.6627; 0.7339 0.9106 0.6433; 0.3712 0.0058 0.6360; 0.9195 0.6390 0.6277; 0.3290 0.4969 0.6215; 0.5544 0.3286 0.5831; 0.9620 0.1829 0.5769; 0.5071 0.8231 0.5695; 0.1519 0.9190 0.5607; 0.0862 0.5621 0.5424; 0.7325 0.6636 0.5346; 0.2788 0.3063 0.5233; 0.6852 0.1605 0.5185; 0.9165 0.9863 0.4815; 0.3229 0.8404 0.4767; 0.8693 0.4832 0.4654; 0.5155 0.5847 0.4576; 0.4499 0.2279 0.4392; 0.0947 0.3237 0.4304; 0.6397 0.9637 0.4231; 0.0474 0.8182 0.4168; 0.2729 0.6499 0.3785; 0.6824 0.5080 0.3722; 0.2305 0.1410 0.3640; 0.8677 0.2362 0.3567; 0.8249 0.8836 0.3373; 0.4589 0.9833 0.3325; 0.9934 0.6054 0.3146; 0.3957 0.4761 0.3142; 0.6165 0.3043 0.2747; 0.0464 0.1723 0.2680; 0.5976 0.7983 0.2659; 0.2460 0.9021 0.2560", "Zr": "0.2931 0.9939 0.7104; 0.8274 0.0582 0.7078; 0.2938 0.4263 0.7009; 0.8917 0.5435 0.6984; 0.6438 0.6431 0.6109; 0.2138 0.7143 0.6057; 0.6745 0.1172 0.5989; 0.2346 0.1820 0.5943; 0.0042 0.3042 0.5056; 0.5697 0.3764 0.5031; 0.0321 0.7705 0.4969; 0.5975 0.8426 0.4944; 0.3672 0.9649 0.4057; 0.9271 0.0294 0.4010; 0.3882 0.4326 0.3943; 0.9581 0.5037 0.3891; 0.7103 0.6036 0.3016; 0.3079 0.7203 0.2991; 0.7741 0.0890 0.2922; 0.3085 0.1528 0.2896"}}, "run_times": ["a crystal's r²SCAN+rVV10 relaxation in VASP, with steps from PET-MAD (12 atoms): 274 s on 16 vCPUs (AMD EPYC).", "a crystal's r²SCAN+rVV10 relaxation in VASP, with steps from PET-MAD (12 atoms): 737 s on 8 vCPUs (AMD EPYC).", "a search of the faces with the learned potential PET-MAD, 2 runs (60 atoms): 163 to 455 s each on 16 vCPUs (AMD EPYC, Intel Xeon).", "a film's r²SCAN+rVV10 relaxation in VASP, with steps from PET-MAD (60 atoms): 954 s on 16 vCPUs (AMD EPYC).", "relaxations with the learned potential PET-MAD (60 atoms): 45 s on 8 vCPUs (AMD EPYC).", "a film's single points in VASP, in r²SCAN+rVV10, r²SCAN, PBEsol and the LDA, with Bader's charges by critic2 (60 atoms): 1,048 s on 16 vCPUs (AMD EPYC).", "a film's one-shot HSE06 single point in VASP, after one in r²SCAN+rVV10 (60 atoms): 1,336 s on 16 vCPUs (AMD EPYC).", "a crystal's single points in VASP, in r²SCAN+rVV10, r²SCAN, PBEsol and the LDA, with Bader's charges by critic2, 2 runs (12 atoms): 198 to 274 s each on 8 vCPUs (AMD EPYC).", "a crystal's one-shot HSE06 single point in VASP, after one in r²SCAN+rVV10, 3 runs (12 atoms): 165 to 352 s each on 8 vCPUs (AMD EPYC, Intel Xeon).", "a crystal's single points in VASP, in r²SCAN+rVV10, r²SCAN, PBEsol and the LDA, with Bader's charges by critic2 (12 atoms): 179 s on 16 vCPUs (AMD EPYC)."]}